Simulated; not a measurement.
{"formula": "SrNiF4", "space_group": "Cmc2_1", "property": "lattice thermal conductivity", "of": {"temperature_K": 300}, "method": {"name": "harmonic phonons by finite displacements in r²SCAN+U", "program": "Our DFT code for the forces and phonopy 4.13 for the interpolation, with our own scripts for the force constants and sums", "known_error": "In our tests of r²SCAN, 11 of 136 crystals with a measured structure had an imaginary mode, and in 7 crystals whose lowest mode was at 20i to 73i cm⁻¹, VASP's lay within 9 cm⁻¹ of it."}, "notes": ["Its magnetic state has less symmetry than its space group, as has any distortion that comes with it, which can split modes, and where it makes two kinds of one named point, the softer is listed.", "Wavevectors q are in the reciprocal axes of the conventional cell.", "The remaining notes are on the crystal's structure and ground state.", "In our tests on five chlorides and bromides, the gap in r²SCAN with a U was up to 1.5 eV too narrow. We have tested no fluoride, whose gap may be several eV too narrow.", "r²SCAN+U can choose the wrong magnetic order, or give one to a crystal that really has none."], "structure": {"cell": {"a": 4, "b": 14.393, "c": 5.588}, "sites": [["Sr", "4a", 0, 0.1558, 0], ["Ni", "4a", 0, 0.4129, 0.0545], ["F", "4a", 0, 0.0863, 0.5695], ["F", "4a", 0, 0.2962, 0.2499], ["F", "4a", 0, 0.3364, 0.7624], ["F", "4a", 0, 0.4656, 0.3906]], "relaxed_in": "r²SCAN+U (U = 2.4 eV on Ni)", "starting_structure": "a calculated one from the Materials Project"}, "values": {"conductivity_W_per_m_K": null}, "ground_state": {"method": "r²SCAN+U", "program": "our DFT code", "energy_above_hull_meV_per_atom": 14, "magnetic_order": "antiferromagnetic"}, "notes_on_the_results": {"notes": ["No conductivity was calculated, since the Boltzmann equation needs every phonon to be real.", "There are imaginary modes at 4 of the 8 wavevectors that were calculated. The lowest calculated mode is 36i cm⁻¹ at q = (1/2, 1/2, 1/2). It has 55% of its kinetic energy on F and 45% on Sr. F moves furthest. So the crystal would distort at 0 K, unless zero-point motion prevents it. Heat can make such a structure stable, which harmonic phonons can't show."]}, "run_times": {"this_property": ["Our DFT code, r²SCAN+U single point, 163 runs (spin-polarised): from 16 s (24 atoms, 48 k-points) to 59 s (48 atoms, 24 k-points) on 16 vCPUs, summing to 95 min.", "Our DFT code, PBEsol+U single point (24 atoms, 36 k-points, spin-polarised): 24 s on 4 vCPUs (AMD EPYC).", "Our DFT code, PBEsol+U single point (24 atoms, 120 k-points, spin-polarised): 18 s on 16 vCPUs (AMD EPYC).", "Our DFT code, PBEsol+U relaxation (24 atoms, 36 k-points, spin-polarised, 5 steps): 17 s on 16 vCPUs (AMD EPYC).", "Our DFT code, PBEsol+U single point with band energies, 2 runs (24 atoms, 120 k-points, spin-polarised): 29 s (bands at 28 k-points) and 60 s (bands at 91 k-points) on 16 vCPUs (AMD EPYC).", "Our DFT code, PBEsol+U DFPT permittivity and Born charges with their ground state (24 atoms, 36 k-points, further k-points of its own for the field's response, spin-polarised): 35 s on 16 vCPUs (AMD EPYC).", "phonopy, phonon spectrum and thermal properties from given force constants (12 atoms): 4 s on 4 vCPUs (AMD EPYC).", "phonopy, phonon density of states from given force constants (12 atoms): 2 s on 4 vCPUs (AMD EPYC).", "Together these used 26 vCPU-hours."]}}